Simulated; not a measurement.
{"formula": "C7H4N4O3Zn", "space_group": "P2_1/c", "property": "band gap", "method": {"name": "HSE06, without phonons or spin–orbit coupling, but for the values that name the coupling", "program": "dft", "known_error": "In our tests on crystals other than halides to which it gave 4 to 6 eV, HSE06 missed 14 measured band gaps by 0.4 eV on average, nearly always too narrow, and 28 edges of absorption by as much, either way."}, "notes": ["Coordinates of k are in the reciprocal axes of the conventional cell."], "structure": {"cell": {"a": 9.161, "b": 10.015, "c": 8.663, "beta": 110.17}, "sites": [["Zn", "4e", 0.1669, 0.1916, 0.3431], ["C", "4e", 0.0066, 0.058, 0.7353], ["C", "4e", 0.1159, 0.7076, 0.9395], ["C", "4e", 0.1845, 0.5838, 0.991], ["C", "4e", 0.2834, 0.6867, 0.6526], ["C", "4e", 0.3105, 0.5697, 0.1418], ["C", "4e", 0.3607, 0.1857, 0.1594], ["C", "4e", 0.486, 0.699, 0.3699], ["O", "4e", 0.2359, 0.1929, 0.0387], ["O", "4e", 0.3648, 0.1645, 0.304], ["O", "4e", 0.3784, 0.0327, 0.7067], ["N", "4e", 0.0063, 0.1894, 0.7036], ["N", "4e", 0.1052, 0.0104, 0.3778], ["N", "4e", 0.1653, 0.6746, 0.5166], ["N", "4e", 0.3531, 0.6958, 0.2183], ["H", "4e", 0.0873, 0.0119, 0.8444], ["H", "4e", 0.3344, 0.5983, 0.7231], ["H", "4e", 0.4775, 0.6182, 0.4509], ["H", "4e", 0.4866, 0.707, 0.9331]], "relaxed_in": "r²SCAN+rVV10", "starting_structure": "a measured one from the Crystallography Open Database"}, "values": {"band_gap_eV": 4.57, "gap_type": "direct", "valence_top_at": "zone-boundary point k = (0.5, 0, 0)", "conduction_bottom_at": "zone-boundary point k = (0.5, 0, 0)", "least_direct_gap_eV": 4.57, "band_gap_with_spin_orbit_eV": 4.57}, "ground_state": {"method": "r²SCAN+rVV10", "program": "dft", "energy_above_hull_meV_per_atom": 140, "band_gap_eV": 3.75, "magnetic_order": "none"}, "notes_on_the_results": {"notes": ["Spin–orbit coupling doesn't change the gap in r²SCAN on this structure, and so is taken not to change HSE06's."]}, "run_times": {"this_property": ["HSE06 single point with band energies (76 atoms, 8 k-points, bands at 4 k-points): 51 s on 32 vCPUs (Intel Xeon).", "r²SCAN single point, 2 runs (76 atoms): 8 s (16 k-points) and 19 s (48 k-points) on 16 vCPUs (AMD EPYC).", "r²SCAN single point with band energies, 3 runs (76 atoms, 16 k-points): from 17 s (bands at 17 k-points) to 37 s (bands at 61 k-points) on 16 vCPUs (AMD EPYC), summing to 76 s.", "r²SCAN+SOC single point with band energies (76 atoms, 16 k-points, with a search for the band edges over many further k-points): 49 s on 16 vCPUs (AMD EPYC).", "Together these used 68 vCPU-minutes.", "Of these, the runs added for a study of the band edges with spin–orbit coupling (methods run: r²SCAN, r²SCAN+SOC) used 41 vCPU-minutes.", "A calculation may also rest on runs that weren't added for it."]}}